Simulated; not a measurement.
{"material": "amorphous SiO₂/largely crystalline HfO₂ with an oxide layer of 75% La and 25% Ba", "family": "dipole layers between amorphous silica and largely crystalline hafnia", "design": {"dopant": "La", "codopant": "Ba", "share": 25}, "added_cations_1e14_per_cm2": {"Ba": 1.81, "La": 5.44}, "method": "Learned potentials made this structure. NEP89 quenched the two films, and PET-MAD relaxed them, and then, with every mass set to 25 u, melted the middle of the stack at 5000 K, held it at 3200 K for 4.5 ps, cooled it to 1400 K in 9 ps and then to 100 K, and relaxed it. r²SCAN at 500 eV (PAW, Γ point, dipole correction) then relaxed it for up to 12 steps, towards 0.12 eV/Å. Atoms tagged 0 stayed where the potentials put them, and those tagged 2 moved as one body. The undoped stacks' and crystalline oxides' values were calculated beforehand in the DFT code, with the same PAW files. A threshold shift is the vacuum step of a blank, which is the same stack with a layer of HfO₂, less this stack's.", "check_against_measurements": "This method missed its check: for six elements, differences between mean shifts were 0.32 V off, where 0.25 was allowed and predicting no change gives 0.44. That supports a large change's direction, and not its size. The other quantities are unchecked. No measured shift was compared for Ba.", "limits": "There is no silicon channel, gate metal or fixed charge, and the layer was put at the interface by hand. The potentials have no explicit long-range electrostatics. PET-MAD's energies favour large dipoles more than r²SCAN's do, so it probably exaggerates differences between layers. The slab's free faces can set its gap. The melt's height is fixed by an assumed volume for each oxide, which the added thickness mostly repeats.", "note": "This is one small glass. Its step scatters from glass to glass by 0.6 to 1.2 V, depending on the layer, so only the mean of many is a prediction. A state's shares are as the DFT code divides it among the atoms, and another division would give other shares.", "zero_of_the_shifts": "The blank only adds HfO₂ to HfO₂, which should shift nothing, yet its vacuum step lies 0.26 ± 0.05 V from that of the stack with no layer, for an unknown cause. So the zero of these shifts is unsure by about that much, and those from the blank were mostly more negative than the measured ones.", "threshold_shift_of_all_cells_V": {"mean": -0.888, "standard_error": 0.074, "cells": 128, "mean_from_the_stack_with_no_layer": -0.624}, "r2SCAN": {"vacuum_step_hafnia_less_silica_eV": -0.791, "slab_gap_eV": 3.945, "highest_filled_state_shares": {"O": 0.92, "Si": 0.0, "Hf": 0.02, "La": 0.06, "Ba": 0.0}, "lowest_empty_state_shares": {"O": 0.63, "Si": 0.07, "Hf": 0.02, "La": 0.12, "Ba": 0.17}, "threshold_shift_V": -1.153, "largest_force_left_eV_per_angstrom": 0.077, "dopants": {"Ba": {"effective_coordination_number": 5.06, "oxygen_bond_angstrom": 2.694, "share_of_its_oxygens_on_Si": 0.9, "share_of_its_oxygens_on_Hf": 0.0}, "La": {"effective_coordination_number": 4.71, "oxygen_bond_angstrom": 2.385, "share_of_its_oxygens_on_Si": 0.45, "share_of_its_oxygens_on_Hf": 0.5}}, "Si_O_Si_bridges": 42, "oxygens_on_one_Si": 13, "O_O_bonds": 0}, "structure_from_the_learned_potentials": {"cell_angstrom": [10.5, 10.5, 30.0], "elements": "O O O O O Si Si O Si Si Si Si O O O O O O Si O O O Si O Si Si O Si Si O O O O O O Si O O O O Si O O O O Si Si Si O O O Si Si Si O O O O O O O Si O O O Si O O Si Si O O Hf Hf O Hf Hf O Hf O O O O O Hf O O O O Hf O O Hf Hf Hf Hf Hf O Hf O O Hf Hf O O O O O O O O Hf O O Hf O Hf O O O O O Hf O O Hf O O O O O Hf O O O O Hf O Hf O O O Hf O O O La La Ba O La O O La La O O La O Ba O O O", "tags": "1110001010101101001111000100110001011100111010110101001111011100011100002121211222111211111221211111222121112222222222212111111221222111211212221111111111111111111", "positions_angstrom": [[9.618, 2.909, 14.07], [1.575, 7.746, 10.242], [5.313, 6.806, 12.588], [3.056, 2.138, 5.471], [9.836, 2.84, 7.763], [6.588, 8.017, 8.72], [7.557, 4.343, 16.84], [6.633, 6.939, 7.516], [2.968, 8.224, 9.551], [5.746, 5.693, 7.028], [5.674, 2.592, 13.659], [9.728, 3.36, 6.209], [10.329, 0.354, 14.025], [4.66, 3.141, 12.502], [7.892, 8.933, 8.566], [2.749, 2.942, 10.688], [4.562, 0.267, 6.638], [6.863, 2.815, 7.703], [5.411, 7.88, 11.458], [0.495, 4.236, 11.333], [7.188, 3.032, 13.183], [6.38, 7.452, 10.217], [1.737, 2.535, 6.304], [1.404, 1.349, 7.38], [3.181, 6.99, 6.884], [0.267, 6.989, 9.555], [0.522, 5.616, 8.712], [4.098, 9.515, 7.504], [0.419, 1.883, 13.977], [4.181, 0.819, 11.441], [2.936, 9.624, 8.656], [5.341, 8.984, 8.394], [10.031, 4.957, 6.334], [0.99, 1.944, 12.427], [1.696, 6.51, 6.482], [1.168, 2.796, 11.057], [3.924, 8.295, 10.848], [9.686, 7.976, 15.996], [3.284, 7.019, 8.518], [5.412, 4.876, 8.389], [4.207, 2.42, 11.125], [0.478, 1.902, 9.881], [5.812, 0.957, 13.503], [1.871, 3.975, 7.073], [8.691, 0.256, 17.117], [6.883, 3.196, 6.109], [10.27, 5.521, 12.07], [7.383, 1.223, 17.261], [3.531, 8.483, 6.382], [0.626, 6.274, 13.188], [0.426, 2.668, 5.348], [4.822, 10.432, 12.669], [5.512, 3.273, 8.504], [0.095, 1.511, 8.336], [10.24, 8.17, 8.588], [5.175, 3.151, 15.038], [9.892, 6.551, 10.842], [8.853, 5.004, 12.708], [6.562, 4.777, 5.979], [9.504, 9.7, 10.637], [7.73, 4.695, 15.1], [9.317, 9.449, 9.077], [9.449, 0.382, 8.238], [4.343, 6.039, 6.303], [8.344, 2.953, 5.501], [8.387, 3.944, 13.833], [5.368, 2.761, 10.03], [5.918, 9.376, 12.023], [0.892, 5.282, 7.174], [4.426, 1.811, 6.262], [4.299, 2.592, 7.685], [5.72, 2.302, 5.413], [7.396, 1.8, 24.221], [0.411, 2.718, 20.554], [2.144, 0.657, 24.641], [0.413, 8.011, 20.458], [3.896, 1.807, 24.221], [9.109, 1.652, 20.746], [9.2, 0.155, 19.35], [2.14, 5.91, 24.649], [0.393, 3.06, 22.642], [9.144, 8.35, 24.59], [5.632, 6.883, 20.711], [4.03, 9.294, 18.891], [3.909, 2.775, 20.514], [5.648, 0.656, 24.644], [0.392, 6.614, 18.889], [6.11, 5.116, 17.052], [2.168, 1.66, 20.718], [7.398, 2.841, 20.544], [0.386, 1.31, 18.966], [0.391, 5.586, 22.834], [3.891, 7.06, 24.219], [2.178, 0.209, 19.202], [9.144, 9.718, 23.112], [5.603, 5.41, 19.184], [7.381, 7.979, 20.562], [5.674, 4.203, 20.91], [9.224, 5.397, 19.285], [9.17, 9.439, 20.971], [9.141, 5.908, 24.652], [0.393, 1.803, 24.222], [5.645, 9.721, 23.116], [7.405, 9.309, 19.017], [5.643, 5.912, 24.648], [2.152, 9.431, 20.86], [5.7, 7.832, 15.793], [2.215, 4.173, 20.953], [7.396, 0.335, 22.824], [5.643, 3.099, 24.596], [9.144, 3.095, 24.604], [2.143, 9.724, 23.112], [2.14, 8.351, 24.585], [0.392, 8.312, 22.632], [7.394, 7.057, 24.221], [0.392, 0.338, 22.826], [9.143, 4.467, 23.129], [7.403, 3.058, 22.643], [5.64, 8.353, 24.59], [9.163, 6.918, 20.725], [3.894, 8.312, 22.632], [5.989, 0.402, 17.097], [2.118, 5.386, 19.234], [2.332, 0.119, 17.171], [3.933, 1.342, 18.985], [5.584, 0.153, 19.324], [7.434, 4.056, 18.902], [7.398, 8.307, 22.634], [3.892, 5.585, 22.836], [3.139, 5.201, 15.044], [3.897, 0.338, 22.828], [5.643, 4.473, 23.126], [2.145, 3.098, 24.596], [5.638, 9.424, 20.969], [0.334, 4.099, 19.173], [9.039, 4.198, 21.0], [0.392, 7.059, 24.218], [7.383, 6.634, 18.957], [3.892, 7.977, 20.468], [9.142, 0.652, 24.642], [0.292, 9.336, 18.875], [7.395, 5.584, 22.835], [2.14, 4.471, 23.125], [3.895, 3.06, 22.639], [3.752, 9.795, 13.64], [2.138, 6.914, 20.707], [3.151, 3.304, 16.398], [3.979, 9.337, 16.097], [1.479, 8.786, 12.771], [5.689, 1.648, 20.748], [0.918, 6.261, 15.677], [7.579, 2.688, 16.624], [8.889, 5.236, 17.207], [0.34, 9.96, 16.248], [5.188, 5.793, 14.667], [3.899, 6.552, 18.903], [7.397, 1.394, 18.922], [7.675, 7.861, 16.934], [1.968, 8.339, 15.404], [8.332, 0.542, 12.246], [1.47, 2.183, 15.12], [3.946, 4.018, 18.904], [1.919, 4.963, 17.288]]}, "structure_after_r2SCAN": {"cell_angstrom": [10.5, 10.5, 30.0], "elements": "O O O O O Si Si O Si Si Si Si O O O O O O Si O O O Si O Si Si O Si Si O O O O O O Si O O O O Si O O O O Si Si Si O O O Si Si Si O O O O O O O Si O O O Si O O Si Si O O Hf Hf O Hf Hf O Hf O O O O O Hf O O O O Hf O O Hf Hf Hf Hf Hf O Hf O O Hf Hf O O O O O O O O Hf O O Hf O Hf O O O O O Hf O O Hf O O O O O Hf O O O O Hf O Hf O O O Hf O O O La La Ba O La O O La La O O La O Ba O O O", "tags": "1110001010101101001111000100110001011100111010110101001111011100011100002121211222111211111221211111222121112222222222212111111221222111211212221111111111111111111", "positions_angstrom": [[9.664, 2.744, 13.939], [1.565, 7.744, 10.225], [5.286, 6.701, 12.536], [3.056, 2.138, 5.471], [9.836, 2.84, 7.763], [6.588, 8.017, 8.72], [7.703, 4.228, 16.765], [6.633, 6.939, 7.516], [2.96, 8.221, 9.547], [5.746, 5.693, 7.028], [5.701, 2.485, 13.641], [9.728, 3.36, 6.209], [10.448, 0.219, 13.898], [4.693, 3.06, 12.494], [7.892, 8.933, 8.566], [2.821, 2.904, 10.605], [4.562, 0.267, 6.638], [6.863, 2.815, 7.703], [5.397, 7.807, 11.442], [0.582, 4.201, 11.263], [7.223, 2.856, 13.148], [6.379, 7.42, 10.2], [1.737, 2.535, 6.304], [1.404, 1.349, 7.38], [3.181, 6.99, 6.884], [0.254, 6.985, 9.558], [0.522, 5.616, 8.712], [4.098, 9.515, 7.504], [0.497, 1.763, 13.885], [4.24, 0.763, 11.372], [2.936, 9.624, 8.656], [5.341, 8.984, 8.394], [10.031, 4.957, 6.334], [1.169, 1.921, 12.398], [1.696, 6.51, 6.482], [1.252, 2.759, 11.018], [3.92, 8.26, 10.835], [9.782, 7.924, 15.815], [3.284, 7.019, 8.518], [5.412, 4.876, 8.389], [4.256, 2.372, 11.095], [0.512, 1.878, 9.867], [5.758, 0.848, 13.523], [1.871, 3.975, 7.073], [8.836, 0.164, 16.994], [6.883, 3.196, 6.109], [10.289, 5.421, 12.023], [7.522, 1.113, 17.15], [3.531, 8.483, 6.382], [0.608, 6.14, 13.187], [0.426, 2.668, 5.348], [4.794, 10.357, 12.621], [5.512, 3.273, 8.504], [0.095, 1.511, 8.336], [10.224, 8.158, 8.586], [5.237, 3.054, 15.027], [9.905, 6.519, 10.85], [8.869, 4.83, 12.575], [6.562, 4.777, 5.979], [9.509, 9.688, 10.637], [7.843, 4.576, 15.006], [9.314, 9.451, 9.079], [9.449, 0.382, 8.238], [4.343, 6.039, 6.303], [8.344, 2.953, 5.501], [8.44, 3.79, 13.733], [5.42, 2.739, 10.018], [5.907, 9.285, 12.037], [0.892, 5.282, 7.174], [4.426, 1.811, 6.262], [4.299, 2.592, 7.685], [5.72, 2.302, 5.413], [7.552, 1.652, 24.102], [0.551, 2.58, 20.443], [2.299, 0.508, 24.521], [0.566, 7.89, 20.33], [4.051, 1.658, 24.101], [9.248, 1.514, 20.633], [9.346, 0.034, 19.237], [2.296, 5.762, 24.529], [0.548, 2.912, 22.522], [9.299, 8.202, 24.47], [5.778, 6.756, 20.588], [4.168, 9.189, 18.766], [4.069, 2.652, 20.402], [5.804, 0.508, 24.524], [0.544, 6.502, 18.76], [6.276, 5.049, 16.954], [2.32, 1.534, 20.604], [7.549, 2.719, 20.42], [0.531, 1.195, 18.858], [0.546, 5.437, 22.714], [4.046, 6.912, 24.099], [2.335, 0.104, 19.101], [9.299, 9.569, 22.992], [5.746, 5.297, 19.071], [7.536, 7.854, 20.439], [5.836, 4.072, 20.782], [9.379, 5.28, 19.18], [9.329, 9.305, 20.842], [9.296, 5.76, 24.532], [0.548, 1.655, 24.102], [5.8, 9.573, 22.996], [7.556, 9.192, 18.896], [5.798, 5.764, 24.528], [2.308, 9.3, 20.742], [5.81, 7.731, 15.69], [2.377, 4.038, 20.846], [7.551, 0.187, 22.704], [5.798, 2.95, 24.476], [9.3, 2.946, 24.484], [2.298, 9.576, 22.992], [2.296, 8.203, 24.465], [0.548, 8.163, 22.512], [7.549, 6.909, 24.101], [0.548, 0.19, 22.706], [9.298, 4.319, 23.009], [7.558, 2.91, 22.523], [5.795, 8.204, 24.471], [9.326, 6.788, 20.614], [4.05, 8.164, 22.513], [6.126, 0.302, 16.98], [2.275, 5.256, 19.144], [2.503, 0.12, 17.065], [4.093, 1.235, 18.885], [5.736, 0.037, 19.217], [7.594, 3.933, 18.747], [7.554, 8.159, 22.514], [4.048, 5.436, 22.716], [3.186, 5.054, 14.977], [4.052, 0.19, 22.708], [5.799, 4.324, 23.006], [2.301, 2.949, 24.476], [5.783, 9.29, 20.843], [0.482, 3.984, 19.097], [9.171, 4.065, 20.878], [0.547, 6.911, 24.098], [7.545, 6.509, 18.861], [4.038, 7.856, 20.344], [9.298, 0.503, 24.522], [0.454, 9.227, 18.745], [7.551, 5.436, 22.715], [2.296, 4.322, 23.005], [4.051, 2.912, 22.519], [3.696, 9.722, 13.56], [2.285, 6.787, 20.597], [3.189, 3.113, 16.354], [4.118, 9.258, 16.024], [1.457, 8.645, 12.775], [5.852, 1.515, 20.643], [1.026, 6.15, 15.654], [7.713, 2.576, 16.501], [9.056, 5.124, 17.086], [0.497, 9.894, 16.177], [5.222, 5.674, 14.626], [4.044, 6.442, 18.786], [7.544, 1.283, 18.805], [7.81, 7.712, 16.794], [2.105, 8.215, 15.426], [8.299, 0.278, 12.424], [1.466, 2.039, 15.105], [4.089, 3.907, 18.795], [2.018, 4.789, 17.223]]}, "run_times": ["melt and quench of 2 cells with the learned potential PET-MAD, 64 runs (163 atoms): 2,052 to 6,384 s each on 4 vCPUs (AMD EPYC, Intel Xeon).", "r²SCAN relaxation, 128 runs (163 atoms): 150 to 1,364 s each on 16 vCPUs (AMD EPYC, Intel Xeon).", "HSE06 single point, 4 runs (163 atoms): 572 to 714 s each on 16 vCPUs (AMD EPYC)."]}